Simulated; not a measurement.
{"formula": "Tl4USe4", "space_group": "C2/m", "property": "effective masses", "method": {"name": "r²SCAN+rVV10 without spin–orbit coupling or phonons, as the bare bands' conductivity masses, averaged over each edge's carriers at 300 K", "program": "The DFT code and BoltzTraP2 26.3.1", "known_error": "We have no test on magnets or on f bands, whose masses depend strongly on the functional."}, "notes": ["A carrier's mass is the harmonic mean over directions.", "The distance to the next band is the least at one k-point, among the states within 0.1 eV of the edge.", "A density-of-states mass is that of one band with both spins which would hold as many carriers.", "The moments are held in their order, which a real crystal may have lost at 300 K. Another order, even of nearly the same energy, can halve or double a heavy mass.", "Values are capped at 50 mₑ. A heavier mass is only rough, and the interpolation's noise can make it far too light.", "In reality an actinide's 5f bands are much changed by spin–orbit coupling and by correlation, which are left out, so the figures for any edge that is made of them are only a rough guide.", "Coordinates of k are in the reciprocal axes of the conventional cell.", "The remaining notes are on the crystal's structure and ground state.", "A partly filled 5f shell has several states in r²SCAN, and a calculation can end in one that is up to 0.1 eV per atom above the lowest, with another gap and another ranking of the magnetic orders.", "The ground state's moments on uranium are the spins alone, without the orbital moments that spin–orbit coupling brings. The real moments on uranium, and their order, may be quite different, or they may vanish.", "r²SCAN puts the filled 5f levels of uranium too high and the empty ones too low, so the real gap may be much wider than r²SCAN's. The ground state leaves out spin–orbit coupling, which may narrow or close its gap.", "r²SCAN+rVV10 can choose the wrong magnetic order, or give one to a crystal that really has none."], "caution": "Some of these results are doubtful; see the notes after them.", "values": {"electron_mass_mₑ": 2.4, "electron_masses_by_direction_mₑ": {"at 5° from the normal to the bc plane": 1.6, "along b": 2.8, "at 5° from c": 3.7}, "electron_density_of_states_mass_mₑ": 2.2, "effective_density_of_conduction_states_at_300_K_per_cm3": 8.3e+19, "conduction_bottom_at": "zone-boundary point k = (0.5, 0.5, 0)", "distance_to_the_next_conduction_band_of_its_spin_eV": 0.1, "distance_to_the_conduction_bottom_of_the_other_spin_eV": 0.44, "hole_mass_mₑ": 3.0, "hole_masses_by_direction_mₑ": {"along b": 1.0, "at 3° from a": 31, "at 3° from the normal to the ab plane": "over 50"}, "hole_density_of_states_mass_mₑ": 5.6, "effective_density_of_valence_states_at_300_K_per_cm3": 3.3e+20, "valence_top_at": "zone-boundary point k = (1, 0, −0.5)", "distance_to_the_next_valence_band_of_its_spin_eV": 0.24, "distance_to_the_valence_top_of_the_other_spin_eV": 0.62}, "structure": {"cell": {"a": 14.103, "b": 4.273, "c": 10.572, "beta": 120.98}, "sites": [["Tl", "4i", 0.1875, 0, 0.76], ["Tl", "4i", 0.4211, 0, 0.5994], ["U", "2a", 0, 0, 0], ["Se", "4i", 0.1715, 0, 0.2955], ["Se", "4i", 0.3923, 0, 0.0603]], "relaxed_in": "r²SCAN+rVV10", "starting_structure": "a calculated one from the Alexandria database"}, "ground_state": {"method": "r²SCAN+rVV10", "program": "dft", "energy_above_hull_meV_per_atom": 0, "magnetic_order": "ferromagnetic", "kind_of_order_is_decided_in_this_method": false}, "notes_on_the_results": {"notes": ["Holes, whose edge lies at the zone-boundary point k = (1, 0, −0.5): 1.03 mₑ along b, 30.6 at 3° from a and 430 at 3° from the normal to the ab plane, with a harmonic mean of 2.97. Their density-of-states mass, that of one band with both spins which would hold as many carriers as all their valleys do, is 5.55 mₑ. At the edge's own wavevector, the next band of its spin lies 0.43 eV lower. Among the states within 0.1 eV of the edge, that vertical distance falls to about 0.24 eV. The other spin's edge lies about 0.62 eV lower.", "HSE06 puts the valence top at Γ, so the holes' masses may differ from these.", "The gap of these bands, 0.59 eV, is well under HSE06's, 1.71, so their edges may be other states than the real ones, or have other shapes.", "The remaining notes are on the crystal's structure and ground state.", "The magnetic order is undecided, since the lowest states are too close to rank with confidence."]}, "run_times": {"this_property": ["r²SCAN+rVV10 single point with band energies, 6 runs (9 atoms, 160 k-points, spin-polarised): from 35 s (bands at 58 k-points) to 71 s (bands at 259 k-points) on 16 vCPUs (Intel Xeon), summing to 5.8 min.", "BoltzTraP2, band interpolation and Boltzmann transport (9 atoms, 6 bands, 572 irreducible k-points): 6 s on 4 vCPUs (AMD EPYC).", "Together these used 93 vCPU-minutes."]}}